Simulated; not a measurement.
{"material": "amorphous Ho₀.₆Hf₀.₄O₁.₇ on GaN", "family": "amorphous insulators on GaN and silicon carbide", "design": {"channel": "GaN", "host": "Ho", "guest": "Hf", "share": 0.4, "nitrogen": 0}, "what": "one cell of amorphous Ho₀.₆Hf₀.₄O₁.₇", "formula": "Hf15Ho22O63", "method": "Quenched from the melt with the learned potential PET-MAD, which also gave the vibrations, and relaxed with its cell in r²SCAN (our DFT code). The gap with vibrations is from one snapshot, so its difference from the gap at rest is noisy. A gap is at Γ. It passes over one filled level for every 20 anions, and up to as many empty ones that are spread over fewer than ten atoms. The optical permittivity is from r²SCAN in VASP.", "check_against_measurements": {"summary": "Barriers for holes were compared with 18 photoemission values from three groups, mostly of simple oxides on GaN. A change of insulator within one group's values was 0.63 eV off, against 1.03 eV for predicting no change, but among the metal oxides alone it was hardly better than predicting no change. Barriers for electrons failed the same check (1.6 eV off, no better than no change), and oxynitrides, the interface's own dipole and the other properties are unchecked.", "properties": {"barrier for holes": {"bar": "missed, with an error in a change of 0.63 eV, where 0.5 was allowed and predicting no change gives 1.03", "least_change_taken_as_resolved": "0.65 eV"}}, "failed": {"barrier for electrons": "an error in a change of 1.63 eV, against a bar of 0.50 and 1.60 for predicting no change"}}, "known_limit": "Against 12 measured cases on GaN and SiC, ten of this method's conduction edges were within about 0.8 eV, as often high as low. MgO's was about 3 eV too low, and that of an oxide of Al and Ti 1.5 eV too high. So a change in the barrier for electrons between insulators was no better than predicting none. Where our DFT code holds a lanthanide's 4f shell in the core, it uses pslibrary's PAW files with an added f projector. That projector was set by agreement with VASP, so a repeat in VASP isn't wholly independent.", "caveats": ["The learned potential treated Ho as Y. DFT has Ho with its 4f shell in the core, so the edges leave out any 4f levels.", "By our own rule, a cell is partly crystallised if its cations' strongest Bragg peak is over half a perfect crystal's. Glassy ones have 0.15 to 0.4 of it, and some lie between.", "The hybrid's gaps of these glasses can miss those of real films by about 2 eV either way. Silica's is 9.9 eV against a measured 8.9 (Afanas'ev and Stesmans, 2000), and MgO's barriers on GaN are 2.3 eV for holes and 0.1 for electrons, against a measured 1.2 and 2.8 (Supardan and colleagues, 2019)."], "quench_ps": 13.8, "partly_crystallised": false, "density_g_cm3": 8.722, "optical_permittivity_zz": 3.885, "gap_ev": {"r2scan": 4.433, "hse06": 5.459, "dielectric_dependent_pbe0": 6.269, "dielectric_dependent_pbe0_with_vibrations": 6.106}, "cations": {"Hf": {"anions_around": 6.133, "median_bond_angstrom": 2.09}, "Ho": {"anions_around": 6.227, "median_bond_angstrom": 2.279}}, "largest_force_left_ev_angstrom": 0.046, "structure_from_learned_potential": {"lattice_angstrom": [[11.253, 0.0, 0.0], [0.0, 11.253, 0.0], [0.0, 0.0, 11.253]], "sites_fractional": [["Hf", 0.0796, 0.5731, 0.2026], ["O", 0.0782, 0.6618, 0.499], ["O", 0.0353, 0.4385, 0.6007], ["Ho", 0.1603, 0.4173, 0.7621], ["Hf", 0.5268, 0.198, 0.122], ["Ho", 0.5978, 0.4321, 0.8987], ["Ho", 0.4706, 0.0188, 0.3705], ["Ho", 0.1792, 0.8079, 0.4129], ["O", 0.8309, 0.0927, 0.8888], ["O", 0.3756, 0.8385, 0.3274], ["O", 0.8067, 0.6343, 0.5514], ["Ho", 0.6409, 0.7754, 0.753], ["O", 0.567, 0.8833, 0.486], ["O", 0.0687, 0.1555, 0.4783], ["O", 0.3483, 0.0506, 0.8261], ["Ho", 0.2405, 0.9634, 0.6861], ["Ho", 0.2097, 0.0379, 0.1408], ["O", 0.4719, 0.8171, 0.8284], ["Hf", 0.3551, 0.7506, 0.1633], ["Ho", 0.3413, 0.6684, 0.7512], ["O", 0.7726, 0.3879, 0.516], ["O", 0.5135, 0.6702, 0.6313], ["O", 0.9864, 0.4372, 0.1125], ["O", 0.2618, 0.6601, 0.0325], ["Ho", 0.6436, 0.5331, 0.5825], ["Hf", 0.6683, 0.3017, 0.3918], ["O", 0.7968, 0.2314, 0.291], ["O", 0.1695, 0.5929, 0.8359], ["Ho", 0.9389, 0.0982, 0.2833], ["Hf", 0.3374, 0.2235, 0.9005], ["Hf", 0.4271, 0.9395, 0.9463], ["O", 0.9642, 0.7267, 0.8199], ["Ho", 0.6811, 0.9181, 0.0958], ["O", 0.2779, 0.3575, 0.4326], ["Hf", 0.1231, 0.7371, 0.93], ["Hf", 0.1134, 0.3149, 0.0998], ["O", 0.0884, 0.9497, 0.2762], ["Hf", 0.3383, 0.496, 0.0264], ["O", 0.7217, 0.3252, 0.7857], ["O", 0.4431, 0.5783, 0.1677], ["Hf", 0.2252, 0.1949, 0.4022], ["O", 0.0338, 0.8969, 0.994], ["O", 0.6934, 0.5908, 0.7948], ["O", 0.2234, 0.4475, 0.1698], ["O", 0.0689, 0.4668, 0.3497], ["Ho", 0.648, 0.6076, 0.2056], ["Ho", 0.9514, 0.7359, 0.6246], ["O", 0.1619, 0.1612, 0.9885], ["O", 0.9993, 0.3084, 0.8251], ["O", 0.7652, 0.7386, 0.1333], ["O", 0.2227, 0.3705, 0.9514], ["O", 0.078, 0.8949, 0.5704], ["Ho", 0.7059, 0.0127, 0.5524], ["O", 0.1786, 0.7218, 0.2354], ["O", 0.2771, 0.5159, 0.64], ["Ho", 0.4583, 0.2234, 0.6274], ["Hf", 0.4543, 0.7418, 0.4756], ["O", 0.4375, 0.341, 0.0324], ["O", 0.3138, 0.6143, 0.4175], ["O", 0.5852, 0.0311, 0.9577], ["O", 0.5078, 0.8193, 0.0945], ["O", 0.5381, 0.3158, 0.262], ["O", 0.1221, 0.2061, 0.2419], ["O", 0.7115, 0.5055, 0.0433], ["O", 0.5785, 0.0541, 0.2137], ["O", 0.316, 0.8144, 0.5717], ["Ho", 0.8097, 0.3468, 0.1291], ["O", 0.2852, 0.2652, 0.7334], ["Hf", 0.9998, 0.1569, 0.9026], ["Hf", 0.6655, 0.1578, 0.8457], ["O", 0.7464, 0.4625, 0.29], ["Hf", 0.9781, 0.0452, 0.576], ["O", 0.9448, 0.6581, 0.2862], ["Ho", 0.8227, 0.6472, 0.9596], ["O", 0.5992, 0.084, 0.6999], ["O", 0.3328, 0.1023, 0.5232], ["O", 0.5304, 0.383, 0.5089], ["Ho", 0.4216, 0.4645, 0.3473], ["O", 0.3271, 0.1114, 0.2821], ["O", 0.0043, 0.6636, 0.0531], ["Ho", 0.8956, 0.5229, 0.4165], ["O", 0.2914, 0.8857, 0.0587], ["O", 0.3853, 0.1115, 0.0464], ["O", 0.9534, 0.2146, 0.0709], ["O", 0.8707, 0.0009, 0.4432], ["O", 0.0466, 0.0451, 0.7585], ["O", 0.7432, 0.8225, 0.9143], ["O", 0.4318, 0.5371, 0.8791], ["Hf", 0.1757, 0.5104, 0.4956], ["O", 0.8141, 0.8817, 0.6693], ["O", 0.8434, 0.1461, 0.6346], ["Ho", 0.8996, 0.9132, 0.8488], ["O", 0.595, 0.1516, 0.4627], ["O", 0.6646, 0.2536, 0.0221], ["O", 0.8472, 0.9758, 0.1723], ["Ho", 0.8763, 0.3282, 0.6699], ["O", 0.2253, 0.8239, 0.8113], ["O", 0.5024, 0.2583, 0.8251], ["Ho", 0.9609, 0.8234, 0.1748], ["O", 0.5604, 0.6119, 0.3949]]}, "structure_after_r2scan": {"lattice_angstrom": [[11.048, -0.282, -0.001], [-0.282, 11.265, 0.009], [-0.001, 0.009, 11.196]], "sites_fractional": [["Hf", 0.0832, 0.5763, 0.1976], ["O", 0.0775, 0.661, 0.4964], ["O", 0.0359, 0.4436, 0.6022], ["Ho", 0.1648, 0.429, 0.7651], ["Hf", 0.5242, 0.1875, 0.115], ["Ho", 0.6024, 0.4316, 0.8987], ["Ho", 0.4695, 0.016, 0.3672], ["Ho", 0.1785, 0.8131, 0.4146], ["O", 0.8275, 0.0877, 0.889], ["O", 0.3791, 0.8346, 0.328], ["O", 0.8081, 0.6349, 0.5539], ["Ho", 0.6532, 0.7723, 0.7485], ["O", 0.5666, 0.8826, 0.4833], ["O", 0.0651, 0.1493, 0.4802], ["O", 0.351, 0.0613, 0.8131], ["Ho", 0.2433, 0.9642, 0.6797], ["Ho", 0.1958, 0.0285, 0.1328], ["O", 0.4881, 0.823, 0.823], ["Hf", 0.3531, 0.7486, 0.1668], ["Ho", 0.3495, 0.6773, 0.7507], ["O", 0.7702, 0.3885, 0.5162], ["O", 0.5185, 0.6691, 0.6306], ["O", 0.9956, 0.4386, 0.1059], ["O", 0.2437, 0.6378, 0.0528], ["Ho", 0.6399, 0.53, 0.5783], ["Hf", 0.6661, 0.3003, 0.3881], ["O", 0.7969, 0.2312, 0.2898], ["O", 0.1741, 0.6107, 0.8323], ["Ho", 0.9325, 0.0965, 0.289], ["Hf", 0.3339, 0.2262, 0.8969], ["Hf", 0.4115, 0.9349, 0.9338], ["O", 0.9731, 0.7366, 0.8257], ["Ho", 0.6774, 0.9203, 0.0845], ["O", 0.2713, 0.3516, 0.4343], ["Hf", 0.1344, 0.7456, 0.942], ["Hf", 0.1177, 0.3141, 0.104], ["O", 0.082, 0.9481, 0.2857], ["Hf", 0.3486, 0.4932, 0.0322], ["O", 0.7285, 0.3303, 0.7884], ["O", 0.4525, 0.5843, 0.169], ["Hf", 0.222, 0.1853, 0.3999], ["O", 0.0394, 0.9056, 0.0073], ["O", 0.6976, 0.5924, 0.7987], ["O", 0.2393, 0.4357, 0.1832], ["O", 0.0676, 0.4694, 0.3459], ["Ho", 0.6575, 0.6011, 0.2116], ["Ho", 0.958, 0.7329, 0.6311], ["O", 0.1589, 0.164, 0.9881], ["O", 0.0004, 0.3157, 0.82], ["O", 0.7584, 0.7433, 0.1311], ["O", 0.2214, 0.3773, 0.9524], ["O", 0.0781, 0.893, 0.5727], ["Ho", 0.6984, 0.0148, 0.5558], ["O", 0.173, 0.7328, 0.24], ["O", 0.2819, 0.5251, 0.6377], ["Ho", 0.4556, 0.2189, 0.629], ["Hf", 0.4554, 0.7352, 0.4747], ["O", 0.4392, 0.3376, 0.0289], ["O", 0.3161, 0.6099, 0.4059], ["O", 0.5763, 0.0395, 0.9581], ["O", 0.4934, 0.8311, 0.0828], ["O", 0.5333, 0.3084, 0.2577], ["O", 0.1177, 0.1976, 0.2417], ["O", 0.7156, 0.5052, 0.0472], ["O", 0.5783, 0.0511, 0.2106], ["O", 0.3171, 0.8076, 0.5748], ["Ho", 0.8129, 0.348, 0.1296], ["O", 0.2828, 0.2757, 0.7337], ["Hf", 0.9964, 0.1661, 0.8992], ["Hf", 0.666, 0.1604, 0.8448], ["O", 0.7488, 0.4571, 0.292], ["Hf", 0.971, 0.0371, 0.5817], ["O", 0.9375, 0.6495, 0.2779], ["Ho", 0.8212, 0.6529, 0.9608], ["O", 0.5934, 0.0872, 0.6994], ["O", 0.3276, 0.0932, 0.5251], ["O", 0.5257, 0.3764, 0.5045], ["Ho", 0.417, 0.4558, 0.3403], ["O", 0.3205, 0.0971, 0.2806], ["O", 0.0012, 0.671, 0.054], ["Ho", 0.8989, 0.5255, 0.4201], ["O", 0.2728, 0.8688, 0.0539], ["O", 0.3739, 0.1024, 0.0416], ["O", 0.9496, 0.2193, 0.0666], ["O", 0.8604, 0.0003, 0.4451], ["O", 0.0492, 0.0457, 0.7614], ["O", 0.746, 0.8251, 0.9138], ["O", 0.4352, 0.5431, 0.8825], ["Hf", 0.1777, 0.5097, 0.4934], ["O", 0.8263, 0.8851, 0.67], ["O", 0.8439, 0.1452, 0.6398], ["Ho", 0.9106, 0.9158, 0.8553], ["O", 0.5933, 0.1478, 0.4633], ["O", 0.667, 0.2568, 0.0198], ["O", 0.8445, 0.9749, 0.1716], ["Ho", 0.8765, 0.3286, 0.6657], ["O", 0.2526, 0.839, 0.826], ["O", 0.5043, 0.2625, 0.8218], ["Ho", 0.9543, 0.8226, 0.1808], ["O", 0.5642, 0.6059, 0.3988]]}, "run_times": ["r²SCAN and HSE06 on the channel's crystal in our DFT code (4 atoms): 11 s on 16 vCPUs (Intel Xeon).", "melt, quench and vibrations of the glass with PET-MAD, 6 runs (100 atoms): 1,640 to 2,567 s each on 4 vCPUs (AMD EPYC).", "r²SCAN relaxation of the glass in our DFT code, 6 runs (100 atoms): 196 to 1,130 s each on 16 vCPUs (Intel Xeon).", "levels of the glass in our DFT code, once with HSE06 and twice with dielectric-dependent PBE0, 6 runs (100 atoms): 489 to 712 s each on 16 vCPUs (AMD EPYC, Intel Xeon).", "melt and quench of the insulator on the channel with PET-MAD, 10 runs (285 atoms): 786 to 1,831 s each on 16 vCPUs (AMD EPYC, Intel Xeon).", "r²SCAN relaxation of the stack in our DFT code, 10 runs (375 atoms): 547 to 1,899 s each on 16 vCPUs (AMD EPYC, Intel Xeon)."]}